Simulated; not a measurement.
{"formula": "Ba6P2NF3", "space_group": "C2/m", "property": "electric field gradients and quadrupole couplings", "method": {"name": "r²SCAN+rVV10", "program": "dft", "known_error": "In our tests on 74 crystals, 83 quadrupole couplings of various elements lay typically 10% from the measured ones, and within 25% four times in five, though small ones can be far off."}, "notes": ["The gradients are for atoms at rest. Vzz is the tensor's principal value of largest size. A coupling is the size of eQVzz/h, for the isotope's tabulated quadrupole moment Q (Stone, IAEA, INDC(NDS)-0833, 2021). A site's number counts its element's sites in the structure's order.", "The remaining notes are on the crystal's structure and ground state.", "The gap in r²SCAN+rVV10 is typically 20 to 30% too narrow, by our tests."], "caution": "Some of these results are doubtful; see the notes after them.", "structure": {"cell": {"a": 7.515, "b": 13.47, "c": 6.945, "beta": 108.73}, "sites": [["Ba", "4i", 0.2416, 0, 0.7617], ["Ba", "8j", 0.2191, 0.1458, 0.2475], ["P", "4g", 0, 0.3269, 0], ["N", "2a", 0, 0, 0], ["F", "2d", 0, 0.5, 0.5], ["F", "4h", 0, 0.1253, 0.5]], "relaxed_in": "r²SCAN+rVV10", "starting_structure": "a calculated one from the Alexandria database"}, "values": {"sites": {"Ba1": {"Vzz_1e21_V_per_m2": 10.4, "asymmetry": 0.12, "isotope": "137Ba", "quadrupole_coupling_size_MHz": 59.3, "highest_NQR_line_MHz": 29.7}, "Ba2": {"Vzz_1e21_V_per_m2": 10.1, "asymmetry": 0.93, "isotope": "137Ba", "quadrupole_coupling_size_MHz": 57.5, "highest_NQR_line_MHz": 32.6}, "P": {"Vzz_1e21_V_per_m2": 2.69, "asymmetry": 0.04}, "N": {"Vzz_1e21_V_per_m2": -0.46, "asymmetry": 0.04, "Vzz_axis": "at 69° to its shortest bond (to Ba)", "isotope": "14N", "quadrupole_coupling_size_MHz": 0.226, "highest_NQR_line_MHz": 0.172}, "F1": {"Vzz_1e21_V_per_m2": 1.07, "asymmetry": 0.91}, "F2": {"Vzz_1e21_V_per_m2": -1.07, "asymmetry": 0.02}}}, "ground_state": {"method": "r²SCAN+rVV10", "program": "dft", "energy_above_hull_meV_per_atom": 88, "magnetic_order": "none"}, "notes_on_the_results": {"notes": ["By Löwdin's projections, N's p orbital along the axis of Vzz holds 1.41 electrons, and the two across it 1.37 each on average. These counts move charge from anions to cations, so they compare only between sites with like neighbours, and to about 0.03 electron. In our tests an imbalance of under 0.2 electron followed the gradient poorly.", "Where the asymmetry is near 1, Vzz's sign and axis say little."]}, "run_times": {"this_property": ["r²SCAN+rVV10 single point with electric field gradients (12 atoms, 120 k-points): 10 s on 16 vCPUs (AMD EPYC).", "r²SCAN+rVV10 single point (12 atoms, 120 k-points): 14 s on 16 vCPUs (AMD EPYC).", "Together these used 6.4 vCPU-minutes."]}}